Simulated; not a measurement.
{"formula": "NaTl2PaS4", "space_group": "P2/m", "property": "refractive index and optical absorption", "method": {"name": "r²SCAN+rVV10 by independent particles, moved to HSE06's gap, without excitons, local fields, phonons or spin–orbit coupling", "program": "dft", "known_error": "In our tests on 54 crystals with direct gaps over 1.2 eV, it missed the refractive index measured below the gap by 3% on average, while Abbe numbers were about a quarter too high, and absorption near the edge was often only half the measured."}, "notes": ["If p, d or f levels of Tl and Pa form a band edge, spin–orbit coupling mixes them, which can brighten a weak or forbidden transition, though not one that parity forbids, and can shrink the spread between polarisations. r²SCAN+rVV10 misplaces the f levels of Pa, so the transitions from or to them are unreliable.", "The onsets share the error of HSE06's gap. In our three tests on gaps that end in an empty f level, HSE06 without spin–orbit coupling lay 0 to 1.1 eV above the measured optical gap.", "Coordinates of k are in the reciprocal axes of the conventional cell.", "The remaining notes are on the crystal's structure and ground state.", "Few compounds of Pa have been made, so a missing competing phase is likelier than usual.", "Without spin–orbit coupling, a narrow gap in r²SCAN+rVV10 of a compound of Sb, Te, Hg or Tl can be too wide as well as too narrow.", "With spin–orbit coupling a gap in r²SCAN+rVV10 is usually too narrow, so it needn't be nearer the real one than the gap without."], "caution": "Some of these results are doubtful; see the notes after them.", "values": {"refractive_index_at_long_wavelengths": 2.58, "electronic_permittivity": 6.66, "refractive_index_at_589_nm": 2.8, "refractive_index_at_589_nm_by_polarisation": {"at 29° from a": 2.61, "along b": 2.76, "at 12° from c": 3.02}, "birefringence_at_long_wavelengths": 0.306, "birefringence_at_589_nm": 0.406, "abbe_number": null, "onset_of_direct_absorption_at_1_per_μm_eV": 2.64, "onset_above_band_gap_eV": 0.92, "onset_of_direct_absorption_at_10_per_μm_eV": 3.2, "direct_absorption_at_589_nm_per_μm": 0, "efficiency_of_an_ideal_solar_cell_0.5_μm_thick_by_direct_absorption_percent": 7.0}, "structure": {"cell": {"a": 6.864, "b": 4.091, "c": 7.724, "beta": 107.11}, "sites": [["Na", "1a", 0, 0, 0], ["Tl", "1f", 0, 0.5, 0.5], ["Tl", "1g", 0.5, 0, 0.5], ["Pa", "1e", 0.5, 0.5, 0], ["S", "2m", 0.2835, 0, 0.8014], ["S", "2n", 0.2661, 0.5, 0.2029]], "relaxed_in": "r²SCAN+rVV10", "starting_structure": "a calculated one from the Alexandria database"}, "ground_state": {"method": "r²SCAN+rVV10", "program": "dft", "energy_above_hull_meV_per_atom": 0, "magnetic_order": "none"}, "notes_on_the_results": {"notes": ["Every transition is moved up by 0.81 eV, which makes the least direct gap 2.25 eV, as in HSE06. The band gap in HSE06 is 1.72 eV, and without phonons nothing is absorbed between the two.", "The transition across r²SCAN+rVV10's least direct gap, at the zone-boundary point k = (0, 0, 0.5), is forbidden or nearly so: its Kane energy 2|p|²/m is under 0.01 eV. The first transition at that point whose mean Kane energy is 1 eV or more lies 1.98 eV higher.", "Direct absorption that is under 1 per μm, but can still matter in a thick piece, begins at the least direct gap of 2.25 eV.", "Some polarisation reaches 1 per μm at 2.61 eV, and at 2.75 eV all of them do, a spread of 0.14 eV. The first polarisation lies at 8° from c and the last nearly perpendicular to the bc plane, 78° apart.", "Up to 9 eV, the mean ε₂, smoothed by 0.1 eV, has peaks of 8.6 at 4.2 eV and 11 at 5.4 eV.", "The mean index rises by 0.2416 from 656 to 486 nm, for an Abbe number of 7.5, which doesn't count, since the crystal absorbs at or near those wavelengths.", "Sunlight (AM1.5G) offers 21.8 mA/cm² above the band gap of 1.72 eV, of which a film 500 nm thick on a mirror, with no reflection at its front, absorbs 5.5 by direct transitions. With only the radiative loss of a perfect absorber with that gap, a film's efficiency would be 7.0%. With so indirect a gap a real film also absorbs with a phonon's help, as silicon does, and could be far more efficient.", "Spin–orbit coupling, which is left out, narrows the least direct gap by 0.29 eV, and may move the onsets by as much. The absorption at 589 nm could then be much stronger."]}, "run_times": {"this_property": ["HSE06 single point with band energies (8 atoms, 72 k-points, bands at 6 k-points): 88 s on 16 vCPUs (AMD EPYC).", "r²SCAN+rVV10 single point with independent-particle optics (8 atoms, 80 k-points, 86 bands, k·p interpolation between the k-points): 30 s on 4 vCPUs (AMD EPYC).", "r²SCAN+rVV10 single point with independent-particle optics (8 atoms, 80 k-points, 1 k-point for the optics, 25 empty bands): 15 s on 4 vCPUs (AMD EPYC).", "Together these used 26 vCPU-minutes."]}}